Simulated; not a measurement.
{"formula": "KLiMnI4", "space_group": "I-4", "property": "magnetic ground state among collinear orders", "method": {"name": "r²SCAN+U+rVV10 (U = 1.7 eV on Mn)", "program": "our DFT code", "known_error": "On oxides and halides with a U in our tests, it told rightly whether a magnet has a net moment or is an antiferromagnet in 158 of 184, missed measured ordered moments by 0.3 μB on average, and gave an order to 10 of 11 that really have none. Its competing phases and elements may have used any of our builds. Put on one zero, their energies agreed within 0.13 meV per atom in nine of ten, but about one magnetic run in fifty ended in another state."}, "notes": ["The moments are spins alone, and a site's is that within a sphere whose radius is about 0.4 of its atom's shortest bond.", "The values with spin–orbit coupling rest on a further run, with no atom moved and the spins started along c. All the others leave it out.", "In our tests on five chlorides and bromides, the gap in r²SCAN with a U was up to 1.5 eV too narrow.", "With spin–orbit coupling a gap in r²SCAN+U+rVV10 is usually too narrow, so it needn't be nearer the real one than the gap without."], "caution": "Some of these results are doubtful; see the notes after them.", "values": {"magnetic_order": "antiferromagnetic", "kind_of_order_is_decided_in_this_method": true, "net_moment_μB_per_formula_unit": 0.0, "site_moments_μB": {"Mn": [4.56, -4.56]}, "with_spin_orbit": {"sizes_of_spin_moments_μB": {"Mn": 4.56}}, "without_it_on_the_same_k_points": {"sizes_of_spin_moments_μB": {"Mn": 4.56}}, "list_of_orders": [{"order": "the ground state's order (spins opposed in half of the Mn–Mn pairs at 7.11 Å)", "energy_meV_per_magnetic_atom": -1.1}, {"order": "spins opposed in all of the Mn–Mn pairs at 7.11 Å", "energy_meV_per_magnetic_atom": -1.0}, {"order": "parallel spins", "energy_meV_per_magnetic_atom": 0}]}, "structure": {"cell": {"a": 7.753, "c": 9.063}, "sites": [["K", "2a", 0, 0, 0], ["Li", "2b", 0, 0, 0.5], ["Mn", "2c", 0, 0.5, 0.25], ["I", "8g", 0.1984, 0.2254, 0.3436]], "relaxed_in": "r²SCAN+U+rVV10 (U = 1.7 eV on Mn)", "starting_structure": "a calculated one from the Alexandria database"}, "ground_state": {"method": "r²SCAN+U+rVV10", "program": "our DFT code", "energy_above_hull_meV_per_atom": 58}, "repeats": [{"of": "relaxation and ground state", "report": ["VASP relaxed KLiMnI₄ again in r²SCAN+U+rVV10, from our DFT code's structure but with its own starting spins, with VASP's own PAW files. Our DFT code's values are in brackets.", "It has space group I-4, with a = 7.763 Å (7.753 Å), c = 9.094 Å (9.063 Å), and no atom shifted by more than 0.005 Å within the cell.", "Formation energy: −1.171 eV per atom (−1.180).", "Volume: 39.14 Å³ per atom (38.92).", "Gap: 3.34 eV (3.43).", "Net moment: 5.00 μB per formula unit (0.00).", "Largest site moment: 4.58 μB (4.56).", "VASP's U acts within its atomic spheres, on other orbitals than our DFT code's, so the codes differ more than they would without a U. VASP's fitted energy for Mn was matched to our DFT code's results, so the formation energies agree partly by construction.", "Magnetism: undecided, since the lowest states are too close to rank with confidence. One has opposed spins and no net moment, and the results here are for another, which is ferromagnetic, with a net moment of 5.00 μB per formula unit (μ₀M = 0.213 T). The moments within atomic spheres, whose radii are about 0.4 of each atom's shortest bond and so grow with it, are Mn 4.58 μB.", "No state is clearly lower than this one, of those found from three collinear starts. On the structure relaxed from parallel spins, rougher runs with fewer k-points give the states these energies in meV per Mn, by the share of Mn–Mn pairs that are opposed: all at 7.14 Å, −3.9; parallel, 0; half at 7.14 Å, +0.6. With each relaxed and with the full k-points, the best other state lies 1.1 meV per Mn lower. That is within these runs' error, and here parallel spins are shown."], "run_times": {"this_calculation": ["VASP, r²SCAN+U+rVV10 single point, 3 runs (7 atoms, spin-polarised, light settings): from 4.7 min (16 k-points) to 7.1 min (32 k-points) on 4 vCPUs, summing to 18 min.", "VASP, r²SCAN+U+rVV10 single point, 3 runs (14 atoms, spin-polarised): from 5.5 min (16 k-points, light settings) to 38 min (36 k-points) on 16 vCPUs, summing to 49 min.", "The learned potential PET-OMat, finite-difference Hessian to precondition DFT's relaxation, 3 runs: from 8 s (7 atoms) to 9 s (14 atoms) on 4 vCPUs (AMD EPYC), summing to 25 s.", "VASP, r²SCAN+U+rVV10 relaxation, 2 runs (7 atoms, spin-polarised, 3 steps): 13 min (72 k-points) and 26 min (16 k-points) on 16 vCPUs.", "VASP, r²SCAN+U+rVV10 relaxation, 2 runs (14 atoms, 36 k-points, spin-polarised, 3 steps): 14 to 47 min each on 32 vCPUs (AMD EPYC).", "VASP, r²SCAN+U+rVV10 single point with band energies (7 atoms, 72 k-points, bands at 63 k-points, spin-polarised): 6.6 min on 16 vCPUs (AMD EPYC).", "Together these used 60 vCPU-hours."]}}], "notes_on_the_results": {"notes": ["By their coarse meshes of k-points, the list's energies can be several meV off.", "The crystal's relaxation moved far from the starting structure.", "Spins are opposed in half of the Mn–Mn pairs at 7.11 Å and in all at 7.75 Å. The spins form alternating (110) layers, 5.5 Å apart. With its spins parallel, the net moment is 5.00 μB per formula unit, which counts the spin outside the spheres too. The spins lie 7.1 Å or more apart and hardly couple, so they would be paramagnetic at all but the lowest temperatures.", "This is the lowest state found from six collinear starts. The list's distances and energies, per Mn, are from rougher runs with fewer k-points, on the structure relaxed from parallel spins. With the full k-points, and relaxed only where that promised a gain, this state lies 1.1 meV per Mn below parallel spins. Relaxing this order promised next to no gain, so its structure is the one to which the parallel start relaxed."]}}